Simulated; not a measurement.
{"reaction": "Hf(iPr)4 → HfH(iPr)3 + propene", "what": "β-Hydride elimination from iPr in tetraisopropylhafnium, in the gas", "ligands": {"iPr": "isopropyl"}, "about": "Each species is calculated as one uncharged molecule in vacuum, in its lowest form found, whatever its form in a real solid, liquid or vapour. Molecules are chosen to fill series, and some have never been made.", "series": ["β-Hydride elimination from iPr in M(iPr)4, in the gas", "β-Hydride elimination from X in HfX4, in the gas", "β-Hydride elimination from iPr in Hf(iPr)Z3, in the gas"], "method": {"program": "The DFT code, in Gaussian basis sets, with all electrons and scalar relativity (X2C).", "structures": "Shapes, conformers and spins were searched with the learned potential OrbMol-v2. The lowest few of each spin were then relaxed in PBE0-D3(BJ), which also gave the harmonic vibrations. That used x2c-TZVPPall on C and H, and the energies' basis on other atoms.", "energies": "Single points on those structures, each with a search for lower electronic states, in x2c-TZVPPall (quadruple zeta from K on) with added diffuse functions, and with no counterpoise correction. Open shells are unrestricted, and so is a singlet where that lowers it. Each species has the spin that is lowest in ωB97M-V, which is the main method. ωB97M(2) is a double hybrid.", "CCSD(T)": "On restricted Hartree–Fock orbitals, in x2c-TZVPPall, plus MP2's change on going to x2c-QZVPPall with added diffuse functions. Hf to Hg instead have cc-pwCVTZ-PP and cc-pwCVQZ-PP, with core potentials. The valence is correlated, with any shells just under it, and the rest is frozen. It isn't extrapolated to a complete basis.", "thermal_terms": "An ideal gas at 1 bar, of rigid rotors with PBE0-D3(BJ)'s unscaled harmonic vibrations. The entropy of modes under about 100 cm⁻¹ is damped by Grimme's formula. Only one conformer counts, so entropies and free energies of floppy molecules are rough. All the methods share these terms, and the spin–orbit shift.", "charges_and_bond_orders": "Intrinsic charges and spin populations come from the DFT code's own form of intrinsic atomic orbitals, and bond orders are Wiberg–Mayer indices in similar orbitals.", "spin_orbit_coupling": "Its shift is that of self-consistent two-component PBE0, in a triple-zeta basis with spin–orbit core potentials on heavy atoms. A light degenerate radical has its first-order lowering instead, and a free F, Cl or Br atom has its hydride's shift plus that lowering (an atom's from the DFT code's built-in PBE atom)."}, "check_against_measurements": "This kind of step is unchecked, as the check had no such case. On 16 measured enthalpies of reductive elimination (of H2, CH4, SiH4 or a halogen, mostly from groups 13 and 14), ωB97M-V is off by a mean of 11 kJ/mol (3.7%), and passes the marks that were set beforehand.", "check_of_the_search": "Of 139 random reactions that were searched again, with 2.5 times the effort and other random starts, 0 of 263 species and 2 of 32 saddles came out over 4 kJ/mol lower. The largest fall in a barrier was 41 kJ/mol (13%). The reaction enthalpies moved by a mean of 0.1 kJ/mol (0.04%). That leaves out 1 whose repeat hadn't ended.", "products_less_reactants": {"enthalpy_at_298_K_kJ_per_mol": {"ωB97M-V": 108.2, "PBE0-D3(BJ)": 118.9, "r²SCAN-D4": 110.4, "ωB97M(2)": 111.5, "CCSD(T)": 109.0}, "agreement": "The 5 values agree on its sign. They span 11 kJ/mol, or 10% of ωB97M-V's.", "its_parts_kJ_per_mol": {"ωB97M-V electronic energy": 124.2, "spin–orbit shift": 0.4, "PBE0-D3(BJ) zero-point energy": -15.9, "heating to 298 K": -0.6}, "PBE0-D3(BJ)_entropy_at_298_K_J_per_mol_K": 173, "ωB97M-V_Gibbs_energy_at_1_bar_kJ_per_mol": {"298 K": 57, "500 K": 19, "700 K": -18}, "D3(BJ)_dispersion's_part_of_PBE0's_value_kJ_per_mol": 20.7}, "barrier": {"path": "One step, in the reactant's spin, in which a hydrogen moves from the ligand's β carbon to the centre, through a four-membered ring. No other mechanism was searched, and one may be faster.", "search": "It's the lowest found in 40 tries with the learned potential OrbMol-v2, refined in PBE0-D3(BJ). It was followed downhill to both sides in PBE0-D3(BJ) too. ", "check_against_measurements": "This reaction counts as unchecked, as the check had too few cases like it. A check on 9 measured activation energies (of β-hydride elimination from alkyls of B, Al and Ga, and of the decay of SiH4, Si2H6 and GeH4) missed its marks, as only 5 gave a saddle in PBE0. With ωB97M-V added for such saddles, 9 of the same cases give one, and ωB97M-V is off by a mean of 10 kJ/mol (6.3%), and most on Si2H6, whose saddle lies under its products. Its changes between like molecules are 83% off, and too few are clear for a verdict.", "notes": ["In enthalpy the saddle lies below the separate products, so parting those takes more than this barrier."], "from_the_separate_reactants_to_the_saddle_without_tunnelling": {"enthalpy_at_298_K_kJ_per_mol": {"ωB97M-V": 107.9, "PBE0-D3(BJ)": 112.9, "r²SCAN-D4": 104.2, "ωB97M(2)": 108.0, "CCSD(T)": 108.0}, "agreement": "The 5 values agree on its sign. They span 9 kJ/mol, or 8% of ωB97M-V's.", "its_parts_kJ_per_mol": {"ωB97M-V electronic energy": 119.2, "spin–orbit shift": 0.4, "PBE0-D3(BJ) zero-point energy": -8.1, "heating to 298 K": -3.6}, "PBE0-D3(BJ)_entropy_at_298_K_J_per_mol_K": -27, "ωB97M-V_Gibbs_energy_at_1_bar_kJ_per_mol": {"298 K": 116, "500 K": 119, "700 K": 122}, "D3(BJ)_dispersion's_part_of_PBE0's_value_kJ_per_mol": -1.4}, "saddle_in_PBE0-D3(BJ)": {"imaginary_wavenumber_cm⁻¹": 96, "breaking": [{"bond": "C–H", "length_Å": 2.002, "order": 0.16}, {"bond": "Hf–C", "length_Å": 2.577, "order": 0.27}], "forming": [{"bond": "Hf–H", "length_Å": 1.871, "order": 0.66}], "moving_hydrogen's_intrinsic_charge_e": -0.24, "centre's_intrinsic_charge_e": 1.28, "atoms_Å": "Hf 0.000 0.000 0.000; C 2.911 1.587 -0.443; C 2.081 0.622 0.383; C 2.082 0.965 1.872; H 2.529 2.609 -0.360; H 2.910 1.327 -1.505; H 3.959 1.619 -0.120; H 2.521 -0.389 0.279; H 1.378 0.354 2.454; H 3.064 0.824 2.339; H 1.804 2.012 2.031; C -1.149 -2.892 -0.111; C 0.175 -2.203 0.190; C 0.806 -2.746 1.465; H -1.031 -3.977 -0.227; H -1.617 -2.527 -1.032; H -1.862 -2.730 0.703; H 0.867 -2.414 -0.648; H 0.159 -2.560 2.326; H 0.970 -3.830 1.407; H 1.774 -2.287 1.682; C -1.913 -0.028 -2.749; C -0.529 0.178 -2.160; C 0.511 -0.678 -2.888; H -1.946 0.186 -3.825; H -2.240 -1.064 -2.627; H -2.674 0.601 -2.277; H -0.237 1.235 -2.315; H 1.516 -0.594 -2.455; H 0.238 -1.736 -2.859; H 0.609 -0.397 -3.944; C -1.947 1.419 1.212; C -1.482 2.103 0.137; C -0.464 3.199 0.206; H -1.612 1.646 2.217; H -2.826 0.792 1.144; H -0.997 -0.310 1.554; H -1.989 1.972 -0.813; H -0.936 4.163 -0.007; H 0.336 3.079 -0.532; H -0.007 3.264 1.194"}}, "rates": {"method": "Transition-state theory for this one path, with no tunnelling or recrossing. It's capped where the step or its reverse would outrun the collisions of hard spheres 5 Å across. It's the forward rate alone, in the high-pressure limit, so a small molecule at a reactor's pressure can be far slower, and a surface far faster. The rates aren't checked against measurements, and an error of 10 kJ/mol changes one 8-fold at 300 °C. The methods share their entropies, whose error can be tenfold too, and isn't in the spread.", "200 °C": {"log10_of_the_rate_per_s": {"ωB97M-V": -0.1, "PBE0-D3(BJ)": -0.7, "r²SCAN-D4": 0.3, "ωB97M(2)": -0.1, "CCSD(T)": -0.1}, "spread_across_methods_in_powers_of_ten": 1.0, "in_ωB97M-V": {"set_by": "the saddle", "ΔH_kJ_per_mol": 107, "log10_of_the_prefactor_of_exp(−ΔH/RT)_per_s": 11.7}}, "300 °C": {"log10_of_the_rate_per_s": {"ωB97M-V": 2.1, "PBE0-D3(BJ)": 1.6, "r²SCAN-D4": 2.4, "ωB97M(2)": 2.1, "CCSD(T)": 2.1}, "spread_across_methods_in_powers_of_ten": 0.8, "in_ωB97M-V": {"set_by": "the saddle", "ΔH_kJ_per_mol": 107, "log10_of_the_prefactor_of_exp(−ΔH/RT)_per_s": 11.8}}, "400 °C": {"log10_of_the_rate_per_s": {"ωB97M-V": 3.7, "PBE0-D3(BJ)": 3.3, "r²SCAN-D4": 4.0, "ωB97M(2)": 3.7, "CCSD(T)": 3.7}, "spread_across_methods_in_powers_of_ten": 0.7, "in_ωB97M-V": {"set_by": "the saddle", "ΔH_kJ_per_mol": 106, "log10_of_the_prefactor_of_exp(−ΔH/RT)_per_s": 11.9}}}, "species": [{"species": "Hf(iPr)4", "name": "tetraisopropylhafnium", "formula": "C12H28Hf", "spin": "singlet", "starts_relaxed": {"by the learned potential": 32, "by DFT, until clearly higher": 2}, "in_PBE0-D3(BJ)": {"bonds_to_the_centre": [{"ligand": "iPr", "count": 4, "distances_Å": {"Hf–C": 2.214}, "bond_order": 0.82, "relaxed_force_constant_N_per_m": 179, "ligand's_intrinsic_charge_e": -0.36}], "angles_degrees": {"C–Hf–C": [108, 109, 110]}, "centre's_charge_e": {"intrinsic": 1.45, "Bader": 2.23}, "dipole_moment_D": 0.25, "highest_filled_level_eV": -6.37, "orbital_gap_eV": 5.9, "zero_point_energy_kJ_per_mol": 959.4, "entropy_at_298_K_J_per_mol_K": 659, "strongest_harmonic_infrared_bands_[cm⁻¹,km/mol]": [[878, 99], [3000, 459], [3057, 281], [3079, 86], [3093, 132]], "atoms_Å": "Hf 0.000 0.000 0.000; C 0.814 -2.387 -1.687; C 0.191 -1.017 -1.957; C -1.098 -1.138 -2.760; H 1.040 -2.927 -2.615; H 0.141 -3.029 -1.110; H 1.754 -2.321 -1.127; H 0.913 -0.419 -2.537; H -1.517 -0.163 -3.022; H -0.948 -1.685 -3.700; H -1.870 -1.681 -2.204; C 3.052 0.682 -0.374; C 2.004 0.585 0.731; C 1.956 1.867 1.561; H 2.805 1.474 -1.090; H 3.151 -0.245 -0.945; H 4.046 0.923 0.024; H 2.285 -0.245 1.403; H 1.238 1.810 2.385; H 1.675 2.730 0.949; H 2.932 2.102 2.005; C -1.214 -0.562 2.730; C -0.905 -1.380 1.476; C -2.148 -2.093 0.954; H -1.933 0.239 2.526; H -1.657 -1.179 3.523; H -0.320 -0.095 3.157; H -0.148 -2.136 1.732; H -2.917 -1.382 0.630; H -2.614 -2.722 1.724; H -1.930 -2.741 0.101; C -0.647 2.591 -1.382; C -1.241 1.821 -0.202; C -2.737 1.593 -0.375; H -0.776 2.048 -2.325; H -1.126 3.568 -1.520; H 0.425 2.784 -1.265; H -1.076 2.412 0.712; H -3.185 1.110 0.498; H -2.952 0.958 -1.241; H -3.281 2.533 -0.535"}}, {"species": "HfH(iPr)3", "name": "hydridotriisopropylhafnium", "formula": "C9H22Hf", "spin": "singlet", "starts_relaxed": {"by the learned potential": 40, "by DFT, until clearly higher": 2}, "in_PBE0-D3(BJ)": {"bonds_to_the_centre": [{"ligand": "H", "count": 1, "distances_Å": {"Hf–H": 1.869}, "bond_order": 0.82, "relaxed_force_constant_N_per_m": 154, "ligand's_intrinsic_charge_e": -0.35}, {"ligand": "iPr", "count": 1, "distances_Å": {"Hf–C": 2.2}, "bond_order": 0.83, "relaxed_force_constant_N_per_m": 184, "ligand's_intrinsic_charge_e": -0.34}, {"ligand": "iPr", "count": 2, "distances_Å": {"Hf–C": 2.186}, "bond_order": 0.84, "relaxed_force_constant_N_per_m": 182, "ligand's_intrinsic_charge_e": -0.32}], "angles_degrees": {"C–Hf–C": [107, 110], "C–Hf–H": [107, 108, 117]}, "centre's_charge_e": {"intrinsic": 1.32, "Bader": 2.19}, "dipole_moment_D": 1.16, "highest_filled_level_eV": -6.52, "orbital_gap_eV": 5.88, "zero_point_energy_kJ_per_mol": 734.2, "entropy_at_298_K_J_per_mol_K": 568, "strongest_harmonic_infrared_bands_[cm⁻¹,km/mol]": [[528, 132], [660, 96], [1627, 355], [3004, 244], [3058, 100]], "atoms_Å": "Hf 0.000 0.000 0.000; H -0.946 1.016 1.252; C -2.427 -1.603 -0.905; C -1.079 -1.901 -0.249; C -0.307 -2.972 -1.011; H -2.992 -0.828 -0.376; H -3.069 -2.492 -0.940; H -2.302 -1.266 -1.939; H -1.266 -2.259 0.778; H -0.896 -3.889 -1.137; H 0.623 -3.251 -0.509; H -0.040 -2.634 -2.018; C 0.607 2.350 -1.492; C -0.082 1.052 -1.915; C 0.500 0.454 -3.182; H 0.402 3.182 -2.175; H 1.694 2.227 -1.458; H 0.285 2.701 -0.498; H -1.156 1.257 -2.057; H 1.553 0.187 -3.049; H 0.454 1.148 -4.030; H -0.030 -0.454 -3.481; C 2.094 0.604 1.554; C 2.072 -0.490 0.496; C 3.246 -0.491 -0.460; H 2.534 0.309 2.510; H 2.617 1.492 1.193; H 1.070 0.966 1.842; H 1.985 -1.472 0.987; H 3.327 0.462 -0.991; H 4.206 -0.653 0.046; H 3.143 -1.273 -1.216"}}, {"species": "propene", "name": "propene", "formula": "C3H6", "smiles": "C=CC", "spin": "singlet"}], "run_times": ["search over shapes, conformers and spins, with the learned potential OrbMol-v2, 3 runs (9 to 41 atoms): 18 to 330 s each on 4 vCPUs (AMD EPYC).", "PBE0-D3(BJ) relaxations and vibrations, in the DFT code, 2 runs (32 to 41 atoms): 539 to 859 s each on 16 vCPUs (AMD EPYC).", "single points in four functionals, with PBE0's charges and bond orders, in the DFT code, 3 runs (32 to 41 atoms): 149 to 450 s each on 16 vCPUs (AMD EPYC).", "PBE0-D3(BJ) relaxations and vibrations, in the DFT code (9 atoms): 12 s on 4 vCPUs (AMD EPYC).", "single points in four functionals, with PBE0's charges and bond orders, in the DFT code (9 atoms): 27 s on 4 vCPUs (AMD EPYC).", "PBE0 single points without and with spin–orbit coupling, in the DFT code, 3 runs (32 to 41 atoms): 17 to 49 s each on 16 vCPUs (AMD EPYC).", "CCSD(T) in a triple-zeta basis, and MP2 in a quadruple-zeta one, in the DFT code, 3 runs (32 to 41 atoms): 58 to 126 s each on one H200.", "PBE0 single points without and with spin–orbit coupling, in the DFT code (9 atoms): 4 s on 4 vCPUs (AMD EPYC).", "CCSD(T) in a triple-zeta basis, and MP2 in a quadruple-zeta one, in the DFT code (9 atoms): 7 s on 8 vCPUs (AMD EPYC).", "search for the saddle point, with the learned potential OrbMol-v2 (41 atoms): 2,245 s on 4 vCPUs (AMD EPYC).", "PBE0-D3(BJ) saddle search and vibrations, in the DFT code (41 atoms): 1,648 s on 16 vCPUs (AMD EPYC)."]}